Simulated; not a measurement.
{"formula": "BaMg2Si2O7", "space_group": "C2/c", "property": "band gap under pressure", "method": {"name": "r²SCAN, from cells of slightly less and more volume with the shape and atoms relaxed, at 0 K", "program": "dft", "known_error": "In our tests of r²SCAN on nine mostly stiff crystals without moments, the gap's dE/d ln V was on average 1.0 eV from the measured one and its dE/dP 7 meV per GPa, though a soft crystal's error per GPa can be many times that."}, "notes": ["The remaining notes are on the crystal's structure and ground state.", "The gap in r²SCAN is typically 20 to 30% too narrow, by our tests."], "values": {"gap_slope_with_pressure_meV_per_GPa": 106, "gap_slope_with_log_volume_eV": -7.14, "least_direct_gap_slope_with_log_volume_eV": -5.44, "hydrostatic_bulk_modulus_GPa": 67.1}, "structure": {"cell": {"a": 7.245, "b": 12.688, "c": 13.755, "beta": 90.21}, "sites": [["Ba", "8f", 0.1996, 0.0179, 0.1204], ["Mg", "4e", 0, 0.2293, 0.25], ["Mg", "4e", 0, 0.7691, 0.25], ["Mg", "8f", 0.0391, 0.235, 0.5095], ["Si", "8f", 0.1762, 0.3957, 0.6207], ["Si", "8f", 0.2142, 0.3729, 0.1337], ["O", "8f", 0.0049, 0.3204, 0.8654], ["O", "8f", 0.0762, 0.2741, 0.1138], ["O", "8f", 0.0911, 0.483, 0.1204], ["O", "8f", 0.1148, 0.1158, 0.9408], ["O", "8f", 0.1704, 0.1151, 0.2957], ["O", "8f", 0.222, 0.1418, 0.7536], ["O", "8f", 0.2514, 0.1394, 0.486]], "relaxed_in": "r²SCAN", "starting_structure": "a measured one from the Crystallography Open Database"}, "ground_state": {"method": "r²SCAN", "program": "dft", "energy_above_hull_meV_per_atom": 3, "band_gap_eV": 5.45, "magnetic_order": "none"}, "notes_on_the_results": {"notes": ["With 2% less and more volume (steps of 0.02 in ln V), and the shape and atoms relaxed, the pressure changes by +1.45 and −1.24 GPa, which is a bulk modulus of 67.1 GPa. Each 1% of volume changes a by 0.51%, b by 0.38% and c by 0.11%, and the angles too.", "The r²SCAN gap changes by +138 meV when squeezed and by −147 meV when stretched, so dE/d ln V is −7.14 eV and dE/dP is 106.4 meV per GPa.", "The least direct gap changes by +108 meV when squeezed and by −110 meV when stretched, so its dE/d ln V is −5.44 eV and its dE/dP is 81.1 meV per GPa."]}, "run_times": {"this_property": ["r²SCAN relaxation in a fixed cell, 9 runs (48 atoms, 60 k-points): from 28 s (2 steps) to 72 s (5 steps) on 16 vCPUs (AMD EPYC), summing to 7.9 min.", "r²SCAN single point with band energies, 3 runs (48 atoms, 16 k-points, bands at 27 k-points): 21 to 30 s each on 16 vCPUs (AMD EPYC), summing to 76 s.", "Together these used 2.4 vCPU-hours."]}}